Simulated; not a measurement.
{"formula": "In5GaS7", "space_group": "P2_1/m", "property": "refractive index and optical absorption", "method": {"name": "r²SCAN by independent particles, moved to HSE06's gap, without excitons, local fields, phonons or spin–orbit coupling", "program": "dft", "known_error": "In our tests on 54 crystals with direct gaps over 1.2 eV, it missed the refractive index measured below the gap by 3% on average, while Abbe numbers were about a quarter too high, and absorption near the edge was often only half the measured."}, "notes": ["The onsets share the error of HSE06's gap. In our tests on 150 semiconductors to which it gave 1 to 4 eV, HSE06 missed the measured gap by 0.3 eV on average, and was up to about 1 eV too narrow in ionic ones.", "Coordinates of k are in the reciprocal axes of the conventional cell."], "caution": "Some of these results are doubtful; see the notes after them.", "structure": {"cell": {"a": 9.117, "b": 3.886, "c": 17.179, "beta": 101.75}, "sites": [["In", "2e", 0.0253, 0.25, 0.105], ["In", "2e", 0.0782, 0.25, 0.6308], ["In", "2e", 0.327, 0.25, 0.9683], ["In", "2e", 0.6435, 0.25, 0.4513], ["In", "2e", 0.8145, 0.25, 0.6884], ["Ga", "2e", 0.4663, 0.25, 0.7805], ["S", "2e", 0.1165, 0.25, 0.8461], ["S", "2e", 0.1674, 0.25, 0.5004], ["S", "2e", 0.2453, 0.25, 0.2273], ["S", "2e", 0.5347, 0.25, 0.0916], ["S", "2e", 0.5592, 0.25, 0.5903], ["S", "2e", 0.7407, 0.25, 0.3173], ["S", "2e", 0.8315, 0.25, 0.9685]], "relaxed_in": "r²SCAN", "starting_structure": "a guess, made by putting other elements into another crystal's structure, and relaxing or resizing it with learned potentials"}, "values": {"refractive_index_at_long_wavelengths": 2.84, "electronic_permittivity": 8.05, "refractive_index_at_589_nm": 3.18, "refractive_index_at_589_nm_by_polarisation": {"at 47° from a": 3.13, "along b": 3.15, "at 36° from c": 3.26}, "birefringence_at_long_wavelengths": 0.047, "birefringence_at_589_nm": 0.124, "abbe_number": null, "onset_of_direct_absorption_at_1_per_μm_eV": 1.73, "onset_above_band_gap_eV": 0.61, "onset_of_direct_absorption_at_10_per_μm_eV": 2.8, "direct_absorption_at_589_nm_per_μm": 1.2, "efficiency_of_an_ideal_solar_cell_0.5_μm_thick_by_direct_absorption_percent": 16.6}, "ground_state": {"method": "r²SCAN", "program": "dft", "energy_above_hull_meV_per_atom": 67, "magnetic_order": "none"}, "notes_on_the_results": {"notes": ["Every transition is moved up by 0.36 eV, which makes the least direct gap 1.12 eV, as in HSE06. That is also its band gap.", "The transition across r²SCAN's least direct gap, at the zone-boundary point k = (0, 0, 0.5), is forbidden or nearly so: its Kane energy 2|p|²/m is under 0.01 eV. The first transition at that point whose mean Kane energy is 1 eV or more lies 1.71 eV higher.", "Direct absorption that is under 1 per μm, but can still matter in a thick piece, begins at the least direct gap of 1.12 eV.", "Some polarisation reaches 1 per μm at 1.56 eV, and at 2.16 eV all of them do, a spread of 0.60 eV. The first polarisation lies at 41° from a and the last along b, 90° apart.", "Up to 8 eV, the mean ε₂, smoothed by 0.1 eV, has a peak of 12 at 4.8 eV.", "Light of 589 nm lies above the direct gap, so the index there is the real part of a complex one, which we haven't tested and which can change fast with the wavelength. The mean index rises by 0.3037 from 656 to 486 nm, for an Abbe number of 7.2, which doesn't count, since the crystal absorbs at or near those wavelengths.", "Sunlight (AM1.5G) offers 43.8 mA/cm² above the band gap of 1.12 eV, of which a film 500 nm thick on a mirror, with no reflection at its front, absorbs 22.3. With only the radiative loss of a perfect absorber with that gap, a film's efficiency would be 16.6%.", "The remaining notes are on the crystal's structure and ground state.", "At its size, the gap in r²SCAN is typically 20 to 40% too narrow, by our tests, and can be under half the real one."]}, "run_times": {"this_property": ["HSE06 single point with band energies (26 atoms, 30 k-points, bands at 4 k-points): 52 s on 32 vCPUs (AMD EPYC).", "r²SCAN single point with independent-particle optics (26 atoms, 60 k-points, 30-point k-mesh for the optics, 231 bands, k·p interpolation between the k-points): 48 s on 16 vCPUs (AMD EPYC).", "r²SCAN single point with independent-particle optics (26 atoms, 60 k-points, 1 k-point for the optics, 38 empty bands): 24 s on 16 vCPUs (AMD EPYC).", "Together these used 47 vCPU-minutes."]}}